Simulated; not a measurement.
{"material": "amorphous Al₇₄Ge₁₄Si₁₂ oxide", "family": "silicate glasses and oxynitrides", "design": {"base": "Al", "second": "Ge", "second_percent": 14, "third": "Si", "third_percent": 12, "fourth": null, "fourth_percent": 0, "nitrogen": 0}, "nominal_atomic_percent": {"Al": 28.14, "Ge": 5.32, "O": 61.98, "Si": 4.56}, "method": "One cell of this glass, which learned potentials quenched from the melt and DFT then relaxed. One cell's values scatter about the glass's. Springs kept the hot anions from pairing. So fast a quench leaves more disorder than a real glass has, and the composition may really crystallise or unmix. VASP then calculated the cells in r²SCAN+rVV10 at one k-point, without spin. A cell counts as relaxed if no force is over 0.15 eV/Å. A learned potential proposes how the ions follow a strain or a field, and directions in which it slides are pinned. That can leave one cell's modulus a fifth too high. The moduli are Voigt's averages, an upper bound. Neighbours are counted within 1.32 times the cation's usual distance to its three nearest anions, and their means are over the cations. The mean bond length averages each kind of bond's median. The formation energy is from the elements' crystals and molecules, whose runs had their own cutoff and k-meshes, with no correction. The electrons' responses are plain r²SCAN's. The spectrum is of independent electrons on a finer mesh, with the empty bands raised by HSE06's shift. Tauc's line is fitted where α is 30,000 to 200,000 per cm, and no gap is given where it ends well below the cells' lowest transitions. The index is at 633 nm, from ε∞ in a finite field, with that spectrum's dispersion.", "check_against_measurements": {"summary": "Against measurements on dense films and bulk glasses of oxides and oxynitrides, this method's mean error, and its root-mean-square error in a change, were: density 1% low and 5% (45 cases); Young's modulus 18% low and 21% (29 cases); index 1% high and 3% (34 cases); dielectric constant κ 3% low and 37% (76 cases); Tauc gap 13% low and 23% (31 cases, and 1 with no value). Over amorphous materials of all sorts, they were 1% high and 2% for 50 bond lengths, and 1% high and 13% for 53 coordination numbers. No formation energy or thermal conductivity was compared.", "properties": {"density": {"bar": "met", "least_change_taken_as_resolved": "12%"}, "Young's modulus": {"bar": "missed, with an error in a change of 21% (23% among films), against a bar of 11% and 64% for predicting no change", "least_change_taken_as_resolved": "26%"}, "refractive index": {"bar": "missed, with an error in a change of 4.1% among films, against a bar of 3.5% and 19% for predicting no change", "least_change_taken_as_resolved": "7%"}, "dielectric constant κ": {"bar": "missed, with an error in a change of 37% (45% among films), against a bar of 15% and 90% for predicting no change", "least_change_taken_as_resolved": "57%"}, "Tauc gap": {"bar": "missed, with an error in a change of 23%, against a bar of 9% and 39% for predicting no change", "least_change_taken_as_resolved": "26%"}, "mean bond length": {"bar": "missed, with an error in a change of 2.7% among films, against a bar of 2% and 22% for predicting no change", "least_change_taken_as_resolved": "4%"}, "mean coordination number": {"bar": "missed, with an error in a change of 13% (15% among films), against a bar of 10% and 69% for predicting no change", "least_change_taken_as_resolved": "17%"}}}, "atoms_in_the_cell": {"Al": 28, "Ge": 6, "O": 62, "Si": 4}, "density_g_per_cm3": 3.417, "mean_coordination": 4.605, "mean_bond_length_angstrom": 1.792, "formation_energy_ev_per_atom": -2.924, "static_dielectric_constant": 8.407, "refractive_index": 1.686, "tauc_gap_ev": 4.799, "electronic_dielectric_constant": 2.799, "hse06_gap_between_levels_at_gamma_ev": 4.868, "failures": ["It gave no elastic constants. They came out unstable, which this method's noise can cause."], "structure_from_the_learned_potential": {"cubic_cell_side_angstrom": 10.38, "positions_angstrom": {"Al": [[8.406, 7.196, 5.116], [7.718, 5.727, 7.906], [4.367, 0.471, 7.097], [2.402, 4.472, 4.867], [5.209, 8.423, 1.226], [6.238, 10.313, 9.291], [4.999, 0.824, 2.791], [5.658, 5.615, 0.859], [9.558, 7.452, 2.361], [5.036, 3.045, 5.212], [8.313, 2.905, 6.824], [1.069, 3.018, 0.553], [1.4, 6.791, 4.181], [0.221, 6.439, 6.703], [5.828, 6.337, 5.648], [7.393, 9.657, 3.281], [2.467, 6.033, 1.434], [3.253, 10.044, 9.88], [1.496, 9.57, 7.377], [9.686, 1.349, 9.418], [8.567, 2.238, 1.902], [1.811, 2.346, 3.57], [7.508, 4.955, 3.268], [0.138, 4.698, 2.438], [4.494, 6.111, 3.397], [7.472, 1.886, 4.411], [0.589, 9.455, 4.322], [3.526, 2.728, 8.208]], "Ge": [[3.673, 8.972, 4.735], [3.706, 3.025, 1.003], [0.696, 3.883, 7.911], [7.005, 3.002, 9.646], [1.03, 10.349, 1.762], [2.065, 7.13, 8.713]], "O": [[0.182, 2.959, 9.341], [0.937, 3.866, 3.887], [7.686, 3.946, 8.265], [0.809, 6.596, 2.538], [3.838, 10.366, 3.784], [2.447, 8.978, 8.783], [9.234, 7.915, 0.747], [2.723, 2.88, 9.916], [6.02, 1.666, 9.153], [0.239, 0.909, 0.53], [8.204, 8.138, 3.506], [8.254, 1.998, 0.132], [6.882, 7.904, 5.955], [2.578, 9.988, 1.106], [0.96, 7.867, 7.41], [4.614, 4.071, 8.51], [2.171, 3.33, 7.196], [5.982, 5.945, 7.363], [10.053, 3.094, 1.74], [6.896, 3.001, 5.761], [3.203, 2.929, 4.512], [4.475, 2.118, 6.647], [3.297, 9.644, 6.355], [3.492, 0.874, 8.573], [4.826, 1.762, 1.318], [7.955, 6.734, 9.215], [8.557, 9.553, 6.808], [8.633, 1.494, 7.939], [0.08, 9.114, 2.632], [6.638, 7.424, 0.943], [1.486, 5.775, 5.638], [5.686, 1.968, 3.911], [3.974, 4.738, 1.263], [7.603, 9.383, 9.729], [8.86, 6.351, 6.697], [0.503, 10.18, 5.914], [2.793, 5.697, 3.511], [9.83, 3.814, 6.725], [1.113, 0.709, 3.45], [5.906, 9.693, 2.327], [4.671, 7.487, 4.686], [8.164, 0.818, 2.915], [6.846, 10.263, 4.924], [1.315, 4.709, 1.07], [8.989, 5.663, 2.635], [8.967, 1.528, 5.576], [4.102, 7.217, 1.952], [5.034, 6.345, 9.781], [2.079, 8.419, 4.318], [3.408, 6.44, 7.755], [4.751, 4.939, 5.043], [7.866, 3.246, 3.202], [5.921, 9.98, 7.436], [2.268, 2.409, 1.88], [0.264, 0.339, 8.139], [10.208, 7.589, 4.896], [2.192, 7.005, 0.017], [5.974, 5.504, 2.63], [0.775, 5.621, 8.269], [7.311, 5.806, 4.789], [4.906, 9.486, 10.18], [6.607, 4.167, 0.453]], "Si": [[4.686, 5.659, 8.404], [7.035, 9.455, 6.32], [7.883, 7.875, 10.305], [9.534, 0.504, 6.79]]}}, "structure_relaxed_by_dft": {"cubic_cell_side_angstrom": 10.371, "positions_angstrom": {"Al": [[8.391, 7.192, 5.117], [7.72, 5.714, 7.895], [4.361, 0.475, 7.093], [2.425, 4.476, 4.861], [5.208, 8.419, 1.226], [6.238, 10.301, 9.28], [4.986, 0.83, 2.783], [5.662, 5.609, 0.858], [9.55, 7.443, 2.358], [5.024, 3.037, 5.206], [8.299, 2.898, 6.812], [1.059, 2.993, 0.557], [1.405, 6.782, 4.169], [0.224, 6.459, 6.67], [5.813, 6.324, 5.648], [7.384, 9.652, 3.276], [2.459, 6.018, 1.436], [3.255, 10.032, 9.875], [1.501, 9.572, 7.378], [9.678, 1.351, 9.408], [8.546, 2.243, 1.903], [1.803, 2.346, 3.577], [7.499, 4.953, 3.267], [0.138, 4.69, 2.437], [4.489, 6.112, 3.384], [7.46, 1.885, 4.409], [0.59, 9.449, 4.316], [3.522, 2.725, 8.203]], "Ge": [[3.672, 8.967, 4.732], [3.697, 3.029, 0.999], [0.688, 3.89, 7.903], [6.995, 2.998, 9.637], [1.037, 10.341, 1.76], [2.056, 7.12, 8.699]], "O": [[0.169, 2.967, 9.337], [0.942, 3.872, 3.889], [7.685, 3.939, 8.259], [0.805, 6.586, 2.53], [3.833, 10.37, 3.791], [2.446, 8.966, 8.784], [9.239, 7.911, 0.743], [2.711, 2.875, 9.904], [6.011, 1.659, 9.141], [0.276, 0.925, 0.512], [8.201, 8.137, 3.512], [8.25, 1.987, 0.132], [6.859, 7.895, 5.955], [2.594, 9.974, 1.116], [0.969, 7.872, 7.384], [4.611, 4.063, 8.528], [2.171, 3.336, 7.195], [5.984, 5.925, 7.358], [10.041, 3.081, 1.752], [6.878, 2.998, 5.762], [3.204, 2.923, 4.504], [4.464, 2.122, 6.646], [3.292, 9.636, 6.356], [3.482, 0.873, 8.569], [4.823, 1.76, 1.306], [7.95, 6.703, 9.219], [8.551, 9.539, 6.798], [8.623, 1.491, 7.929], [0.083, 9.101, 2.629], [6.641, 7.422, 0.951], [1.5, 5.775, 5.631], [5.679, 1.97, 3.9], [3.973, 4.744, 1.258], [7.604, 9.368, 9.708], [8.853, 6.354, 6.692], [0.503, 10.168, 5.908], [2.792, 5.696, 3.495], [9.813, 3.811, 6.713], [1.109, 0.709, 3.45], [5.892, 9.686, 2.331], [4.661, 7.473, 4.685], [8.146, 0.82, 2.905], [6.836, 10.259, 4.919], [1.319, 4.685, 1.079], [8.975, 5.659, 2.621], [8.95, 1.528, 5.566], [4.101, 7.222, 1.951], [5.042, 6.346, 9.776], [2.077, 8.412, 4.309], [3.414, 6.435, 7.744], [4.73, 4.93, 5.044], [7.86, 3.249, 3.21], [5.915, 9.979, 7.433], [2.268, 2.395, 1.887], [0.267, 0.347, 8.133], [10.2, 7.563, 4.895], [2.183, 6.98, 0.015], [5.967, 5.5, 2.63], [0.767, 5.634, 8.252], [7.298, 5.802, 4.787], [4.909, 9.477, 10.17], [6.614, 4.159, 0.469]], "Si": [[4.689, 5.654, 8.4], [7.024, 9.448, 6.317], [7.884, 7.862, 10.293], [9.528, 0.504, 6.783]]}}, "run_times": ["melt and quench on the learned potential PET-MAD-S 1.6 (with VASP's single points, to correct its pressure), 6 runs (97 to 100 atoms): 5,281 to 7,344 s each on 4 vCPUs (AMD EPYC).", "r²SCAN+rVV10 relaxation in VASP, 6 runs (97 to 100 atoms): 295 to 597 s each on 16 vCPUs (AMD EPYC, Intel Xeon).", "r²SCAN response to a field in VASP, 4 runs (97 to 100 atoms): 605 to 1,453 s each on 16 vCPUs (AMD EPYC, Intel Xeon).", "r²SCAN+rVV10 force constants in VASP, 4 runs (97 to 100 atoms): 597 to 959 s each on 16 vCPUs (AMD EPYC, Intel Xeon).", "r²SCAN+rVV10 elastic constants in VASP, 5 runs (97 to 100 atoms): 965 to 1,771 s each on 16 vCPUs (AMD EPYC, Intel Xeon).", "HSE06 levels in VASP, 4 runs (97 to 100 atoms): 75 to 179 s each on 16 vCPUs (AMD EPYC, Intel Xeon).", "r²SCAN optical spectrum in VASP, 4 runs (97 to 100 atoms): 336 to 679 s each on 16 vCPUs (AMD EPYC, Intel Xeon).", "r²SCAN+rVV10 elastic constants in VASP, with no result: 1,125 s on 16 vCPUs (Intel Xeon)."]}